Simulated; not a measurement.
{"material": "amorphous Tm₀.₈Ta₀.₂O₁.₇ on monolayer MoS₂", "family": "amorphous insulators on monolayer channels", "design": {"channel": "MoS2", "host": "Tm", "guest": "Ta", "share": 0.2, "nitrogen": 0}, "what": "one periodic stack of amorphous Tm₀.₈Ta₀.₂O₁.₇ and monolayer MoS₂, with two interfaces", "formula": "Mo12Ta8Tm32H8O72S24", "method": "A stack is periodic, with one perfect trigonal prismatic sheet of 12 formula units between the two faces of a film of the insulator. The film was melted and quenched alone by the learned potential PET-MAD, with every mass set to 25 u, and four hydrogens on each face, which extra anions balance (two H₂O in an oxide). Restraints kept it within 21 Å, the anions apart, and each hydrogen on an anion near its face. That potential, with D3's dispersion, laid the sheet on the film and set the stack's height. Then r²SCAN+rVV10 relaxed its atoms for up to about eight steps at Γ, and r²SCAN at one other k-point lined up the sheet and the film's middle by the potentials at their atoms. The insulator's edges are medians over 6 cells of the glass alone, which PET-MAD quenched and r²SCAN relaxed. They are from PBE0 with 1/ε∞ of exact exchange, in one snapshot of PET-MAD's zero-point and 300 K vibrations. The sheet is cut from the 2H crystal, as r²SCAN+rVV10 relaxes that. Its edges are the free sheet's in HSE06, each moved as spin–orbit coupling moves r²SCAN's. The code is our DFT code, but for the crystal, the spin–orbit shifts and the glass's ε∞, which are VASP's.", "check_against_measurements": {"summary": "This method failed its check, against 20 barriers for holes by photoemission on MoS₂ and WS₂ of one or more layers. A change of insulator was 1.31 eV off (root mean square), where 0.5 was allowed and predicting no change gives 1.28. The values were 1.0 eV off, and the worst, one each of TiO₂ and ZnO, 2.5 eV. Three changes of channel on silica were 0.95 eV off, against 0.57. Six conduction edges by internal photoemission were from 0.4 eV too low to 1.4 eV too high. These figures are from before hydrogen was tethered to the anions in the melt. The channel's gap, which the barrier for electrons subtracts, is unchecked, as are the density, the permittivity and the bonds.", "properties": {}}, "known_limit": "Where our DFT code holds a lanthanide's 4f shell in the core, it uses pslibrary's PAW files with an added f projector. That projector was set by agreement with VASP, so a repeat in VASP isn't wholly independent.", "caveats": ["The barriers rest on the dipoles of the film's faces, which the potential and the assumed amount of hydrogen set, and the standard errors leave that out. The potential feels no long-range field, and nothing keeps a film unpolarised. So a stack's barriers are for the film's middle, between faces whose own can differ by 2 eV. An insulator that is grown on a sheet may meet it quite differently, and its screening of the sheet's gap isn't included.", "A stack has a gap if r²SCAN gives it over 0.3 eV at its one k-point. The others are averaged in, and the mean is unsound if they are the majority.", "The learned potential treated Tm as Lu. DFT has Tm with its 4f shell in the core, so the edges leave out any 4f levels.", "By our own rule, a cell is partly crystallised if its cations' strongest Bragg peak is over half a perfect crystal's. Glassy ones have 0.15 to 0.4 of it, and some lie between.", "The hybrid's gaps of these glasses can miss those of real films by about 2 eV either way. Silica's is 9.9 eV against a measured 8.9 (Afanas'ev and Stesmans, 2000).", "The quick quench leaves defects in some films, such as molecules of water, or silicon with under four anions."], "this_stack": {"electron_barrier_ev": 3.04, "hole_barrier_ev": 0.718, "r2scan_gap_at_one_k_point_ev": 1.508}, "mean_of_all_stacks": {"electron_barrier_ev": 3.018, "hole_barrier_ev": 0.741, "percent_with_a_gap": 100.0}, "partly_crystallised": false, "strongest_bragg_peak_of_the_cations": 0.419, "closest_pair_across_without_hydrogen": {"atoms": "S–O", "angstrom": 2.84}, "hydrogens_on_no_anion": 0, "oxygens_with_two_or_more_hydrogens": 0, "quench_ps": 14.7, "structure_from_learned_potential": {"lattice_angstrom": [[11.0, 0.0, 0.0], [-5.5, 9.526, 0.0], [0.0, 0.0, 22.737]], "sites_fractional": [["Mo", 0.1473, 0.6518, 0.0746], ["S", 0.8154, 0.3191, 0.0047], ["S", 0.8161, 0.3178, 0.1419], ["Mo", 0.3148, 0.9863, 0.0728], ["S", 0.9818, 0.651, 0.0055], ["S", 0.9812, 0.6533, 0.1425], ["Mo", 0.1502, 0.1524, 0.0712], ["S", 0.8151, 0.8183, 0.0042], ["S", 0.8158, 0.8203, 0.1414], ["Mo", 0.3171, 0.4867, 0.0733], ["S", 0.9818, 0.1525, 0.0035], ["S", 0.9838, 0.1511, 0.1387], ["Mo", 0.4839, 0.8197, 0.0742], ["S", 0.1505, 0.4887, 0.005], ["S", 0.1492, 0.4849, 0.1417], ["Mo", 0.4832, 0.321, 0.0725], ["S", 0.1484, 0.9837, 0.0034], ["S", 0.1482, 0.9863, 0.1402], ["Mo", 0.6504, 0.6534, 0.0736], ["S", 0.3176, 0.3211, 0.004], ["S", 0.3153, 0.3188, 0.1407], ["Mo", 0.8147, 0.9849, 0.0722], ["S", 0.4845, 0.6549, 0.0059], ["S", 0.4835, 0.6521, 0.1426], ["Mo", 0.6493, 0.1526, 0.0727], ["S", 0.3153, 0.8175, 0.0071], ["S", 0.3161, 0.8205, 0.1423], ["Mo", 0.8161, 0.4857, 0.0738], ["S", 0.4826, 0.1525, 0.0044], ["S", 0.4819, 0.1549, 0.1403], ["Mo", 0.9813, 0.8182, 0.0728], ["S", 0.6516, 0.488, 0.005], ["S", 0.6495, 0.4868, 0.1416], ["Mo", 0.9825, 0.3193, 0.0724], ["S", 0.6482, 0.9856, 0.0047], ["S", 0.6501, 0.9878, 0.1409], ["O", 0.3331, 0.3255, 0.7754], ["O", 0.3236, 0.6474, 0.4903], ["O", 0.9064, 0.1584, 0.5949], ["Tm", 0.8996, 0.4711, 0.6894], ["O", 0.3193, 0.9817, 0.493], ["O", 0.2042, 0.1173, 0.2741], ["Ta", 0.0571, 0.5025, 0.3543], ["Tm", 0.5338, 0.073, 0.455], ["O", 0.8904, 0.3975, 0.551], ["O", 0.6725, 0.0239, 0.3629], ["Tm", 0.1198, 0.2027, 0.6005], ["O", 0.4945, 0.2303, 0.7195], ["O", 0.4827, 0.0315, 0.2644], ["O", 0.6244, 0.5557, 0.7739], ["O", 0.4026, 0.911, 0.6865], ["Tm", 0.4837, 0.4102, 0.7005], ["Tm", 0.2703, 0.6895, 0.7061], ["O", 0.0903, 0.7362, 0.7329], ["O", 0.1303, 0.7216, 0.886], ["O", 0.0937, 0.2863, 0.8453], ["Tm", 0.2931, 0.6846, 0.8889], ["O", 0.5892, 0.4117, 0.547], ["O", 0.5485, 0.3268, 0.8715], ["O", 0.2177, 0.9286, 0.6066], ["O", 0.2024, 0.4494, 0.3466], ["O", 0.5954, 0.5758, 0.6406], ["O", 0.3726, 0.3035, 0.481], ["O", 0.5209, 0.7391, 0.3209], ["Tm", 0.7443, 0.4771, 0.8304], ["O", 0.0924, 0.5107, 0.6609], ["O", 0.1967, 0.4036, 0.5523], ["O", 0.5726, 0.6443, 0.527], ["O", 0.1985, 0.0326, 0.8063], ["Tm", 0.448, 0.5114, 0.3361], ["Tm", 0.7482, 0.6212, 0.5796], ["Ta", 0.5686, 0.4543, 0.4644], ["Tm", 0.1075, 0.2136, 0.3278], ["Tm", 0.2254, 0.7528, 0.4465], ["O", 0.4492, 0.5426, 0.4305], ["O", 0.9104, 0.2965, 0.3712], ["O", 0.1716, 0.0977, 0.5338], ["O", 0.8135, 0.8152, 0.7014], ["Tm", 0.8596, 0.0985, 0.426], ["O", 0.0644, 0.8823, 0.4458], ["O", 0.9417, 0.8415, 0.5727], ["O", 0.2049, 0.7009, 0.3517], ["O", 0.7108, 0.8316, 0.4255], ["Tm", 0.7638, 0.177, 0.2933], ["Ta", 0.5288, 0.7521, 0.4729], ["Tm", 0.7411, 0.5042, 0.303], ["O", 0.6559, 0.0265, 0.6303], ["O", 0.7949, 0.3706, 0.7693], ["O", 0.6631, 0.2905, 0.3088], ["O", 0.3779, 0.5548, 0.7017], ["Tm", 0.0905, 0.815, 0.8182], ["Tm", 0.4085, 0.1802, 0.8043], ["O", 0.9852, 0.2584, 0.2633], ["O", 0.9131, 0.9571, 0.8005], ["O", 0.781, 0.5852, 0.4818], ["Tm", 0.0237, 0.8401, 0.6693], ["Tm", 0.4073, 0.5487, 0.6054], ["O", 0.8895, 0.6255, 0.6424], ["Tm", 0.4195, 0.5552, 0.795], ["O", 0.7584, 0.1069, 0.866], ["O", 0.9498, 0.2123, 0.7393], ["Tm", 0.1168, 0.5442, 0.5702], ["Tm", 0.4069, 0.2133, 0.5613], ["Tm", 0.432, 0.9122, 0.5956], ["O", 0.7921, 0.7415, 0.315], ["Tm", 0.4254, 0.8736, 0.3317], ["Ta", 0.6051, 0.9616, 0.8312], ["O", 0.3292, 0.6933, 0.6072], ["O", 0.0772, 0.505, 0.4414], ["O", 0.4457, 0.8527, 0.4221], ["O", 0.088, 0.2008, 0.429], ["Tm", 0.8377, 0.0331, 0.6839], ["Tm", 0.2319, 0.4169, 0.4581], ["O", 0.7425, 0.2866, 0.6469], ["O", 0.9128, 0.5645, 0.3795], ["O", 0.3235, 0.2787, 0.3612], ["O", 0.6077, 0.306, 0.4438], ["Tm", 0.2432, 0.1105, 0.4305], ["O", 0.6101, 0.7735, 0.8194], ["Tm", 0.1062, 0.1593, 0.7731], ["O", 0.5532, 0.1339, 0.5559], ["O", 0.6773, 0.9842, 0.7494], ["Tm", 0.8576, 0.7297, 0.4086], ["O", 0.9569, 0.4966, 0.2783], ["Tm", 0.9078, 0.2874, 0.8212], ["O", 0.3881, 0.0531, 0.3774], ["Tm", 0.4356, 0.2044, 0.3023], ["O", 0.916, 0.0155, 0.3512], ["O", 0.5705, 0.9018, 0.5214], ["O", 0.6438, 0.5295, 0.3838], ["O", 0.5294, 0.4288, 0.2755], ["O", 0.3053, 0.666, 0.798], ["O", 0.3374, 0.5081, 0.8855], ["O", 0.0581, 0.065, 0.6774], ["Ta", 0.7268, 0.873, 0.323], ["Tm", 0.8391, 0.4124, 0.4598], ["Ta", 0.7567, 0.1983, 0.5777], ["O", 0.4809, 0.8688, 0.8932], ["O", 0.8667, 0.7017, 0.8254], ["O", 0.5076, 0.0514, 0.8029], ["Ta", 0.7697, 0.7789, 0.7821], ["O", 0.7626, 0.1812, 0.484], ["Tm", 0.5841, 0.0999, 0.7093], ["O", 0.9114, 0.4604, 0.8743], ["O", 0.7398, 0.9708, 0.2572], ["O", 0.1014, 0.7129, 0.5252], ["Ta", 0.1117, 0.8937, 0.5355], ["O", 0.3408, 0.3142, 0.6241], ["H", 0.9836, 0.4643, 0.2437], ["H", 0.1553, 0.053, 0.2425], ["H", 0.4711, 0.0069, 0.2233], ["H", 0.9915, 0.2274, 0.2241], ["H", 0.9906, 0.5533, 0.8861], ["H", 0.3735, 0.4757, 0.9165], ["H", 0.1767, 0.3526, 0.8673], ["H", 0.5442, 0.2946, 0.9112]]}, "structure_after_r2scan": {"lattice_angstrom": [[11.0, 0.0, 0.0], [-5.5, 9.526, 0.0], [0.0, 0.0, 22.737]], "sites_fractional": [["Mo", 0.1136, 0.6537, 0.0719], ["S", 0.779, 0.3185, 0.0024], ["S", 0.7828, 0.3198, 0.1404], ["Mo", 0.2803, 0.9868, 0.0721], ["S", 0.9475, 0.6524, 0.0024], ["S", 0.9463, 0.6535, 0.1405], ["Mo", 0.1144, 0.1529, 0.0704], ["S", 0.7801, 0.8193, 0.0018], ["S", 0.7814, 0.8205, 0.14], ["Mo", 0.2811, 0.4867, 0.0721], ["S", 0.9467, 0.152, 0.0011], ["S", 0.9467, 0.1515, 0.1372], ["Mo", 0.448, 0.8215, 0.0734], ["S", 0.116, 0.4886, 0.0023], ["S", 0.1127, 0.4855, 0.1397], ["Mo", 0.4483, 0.3218, 0.0718], ["S", 0.1145, 0.9854, 0.0021], ["S", 0.1124, 0.9862, 0.1396], ["Mo", 0.6153, 0.6541, 0.0718], ["S", 0.282, 0.3208, 0.0031], ["S", 0.2799, 0.3193, 0.1405], ["Mo", 0.7798, 0.9856, 0.0707], ["S", 0.4479, 0.6561, 0.0046], ["S", 0.4482, 0.6529, 0.1414], ["Mo", 0.6145, 0.1534, 0.0722], ["S", 0.2824, 0.8208, 0.0046], ["S", 0.2789, 0.8198, 0.1414], ["Mo", 0.7811, 0.4864, 0.0714], ["S", 0.4477, 0.1535, 0.0036], ["S", 0.4472, 0.1559, 0.1403], ["Mo", 0.9466, 0.8192, 0.0709], ["S", 0.6151, 0.4882, 0.0027], ["S", 0.6158, 0.488, 0.1401], ["Mo", 0.9472, 0.3195, 0.0701], ["S", 0.6125, 0.9866, 0.0035], ["S", 0.6161, 0.9877, 0.1407], ["O", 0.3334, 0.32, 0.7785], ["O", 0.3434, 0.6501, 0.4911], ["O", 0.915, 0.1589, 0.5954], ["Tm", 0.9151, 0.4807, 0.6921], ["O", 0.3332, 0.987, 0.4935], ["O", 0.2166, 0.1154, 0.2783], ["Ta", 0.0804, 0.5146, 0.3559], ["Tm", 0.5513, 0.0718, 0.4574], ["O", 0.903, 0.4025, 0.5504], ["O", 0.6881, 0.0298, 0.3637], ["Tm", 0.1289, 0.204, 0.6013], ["O", 0.4876, 0.22, 0.7211], ["O", 0.456, 0.02, 0.2603], ["O", 0.6255, 0.5505, 0.7766], ["O", 0.4169, 0.9115, 0.6894], ["Tm", 0.4862, 0.4047, 0.7019], ["Tm", 0.2803, 0.6876, 0.7057], ["O", 0.0898, 0.7197, 0.7316], ["O", 0.1278, 0.7128, 0.8924], ["O", 0.0811, 0.2686, 0.8475], ["Tm", 0.2873, 0.6681, 0.8915], ["O", 0.5934, 0.4187, 0.5433], ["O", 0.5523, 0.3188, 0.8734], ["O", 0.2293, 0.9311, 0.6074], ["O", 0.224, 0.4587, 0.3488], ["O", 0.6064, 0.5636, 0.6417], ["O", 0.3864, 0.2986, 0.4778], ["O", 0.5388, 0.7476, 0.3208], ["Tm", 0.7436, 0.4679, 0.828], ["O", 0.1018, 0.509, 0.66], ["O", 0.2115, 0.4055, 0.5517], ["O", 0.5976, 0.6819, 0.5386], ["O", 0.1943, 0.0175, 0.8038], ["Tm", 0.4725, 0.5208, 0.3368], ["Tm", 0.7582, 0.6233, 0.5784], ["Ta", 0.5843, 0.4432, 0.4591], ["Tm", 0.1297, 0.2254, 0.3297], ["Tm", 0.2455, 0.7601, 0.4482], ["O", 0.4794, 0.5508, 0.4352], ["O", 0.9319, 0.3045, 0.3746], ["O", 0.1834, 0.1007, 0.5342], ["O", 0.8194, 0.8146, 0.7023], ["Tm", 0.8772, 0.096, 0.4293], ["O", 0.0756, 0.8851, 0.4465], ["O", 0.9532, 0.8458, 0.5734], ["O", 0.2233, 0.7099, 0.3525], ["O", 0.732, 0.84, 0.4267], ["Tm", 0.7997, 0.1939, 0.2986], ["Ta", 0.5478, 0.7607, 0.4764], ["Tm", 0.7609, 0.5067, 0.301], ["O", 0.6659, 0.0335, 0.6334], ["O", 0.7807, 0.3482, 0.7671], ["O", 0.6787, 0.2903, 0.3017], ["O", 0.3895, 0.5564, 0.7026], ["Tm", 0.0978, 0.8001, 0.818], ["Tm", 0.4044, 0.1707, 0.8058], ["O", 0.0158, 0.2687, 0.2603], ["O", 0.911, 0.9554, 0.803], ["O", 0.7896, 0.5827, 0.4796], ["Tm", 0.0355, 0.8415, 0.6692], ["Tm", 0.4239, 0.5536, 0.6056], ["O", 0.904, 0.6291, 0.6404], ["Tm", 0.4219, 0.5504, 0.7958], ["O", 0.7458, 0.0931, 0.8749], ["O", 0.966, 0.2177, 0.7358], ["Tm", 0.1302, 0.547, 0.5697], ["Tm", 0.4163, 0.2153, 0.5612], ["Tm", 0.4435, 0.9171, 0.5983], ["O", 0.8087, 0.7531, 0.3149], ["Tm", 0.4437, 0.8852, 0.3321], ["Ta", 0.5998, 0.9528, 0.8344], ["O", 0.3407, 0.697, 0.6086], ["O", 0.0978, 0.5145, 0.4424], ["O", 0.4622, 0.8553, 0.4223], ["O", 0.1066, 0.2028, 0.4286], ["Tm", 0.844, 0.033, 0.6841], ["Tm", 0.255, 0.4202, 0.4587], ["O", 0.7548, 0.296, 0.6469], ["O", 0.9308, 0.5694, 0.3777], ["O", 0.3475, 0.2906, 0.3615], ["O", 0.6282, 0.3025, 0.4391], ["Tm", 0.2585, 0.1077, 0.429], ["O", 0.6111, 0.7726, 0.8154], ["Tm", 0.1089, 0.153, 0.7726], ["O", 0.5687, 0.143, 0.5564], ["O", 0.7031, 0.0136, 0.7573], ["Tm", 0.8691, 0.732, 0.4085], ["O", 0.9749, 0.4895, 0.2783], ["Tm", 0.8908, 0.2572, 0.8175], ["O", 0.4049, 0.0555, 0.3768], ["Tm", 0.4501, 0.2068, 0.3019], ["O", 0.9299, 0.0338, 0.3475], ["O", 0.5829, 0.9184, 0.52], ["O", 0.6619, 0.5287, 0.3796], ["O", 0.5478, 0.4353, 0.2736], ["O", 0.3041, 0.6612, 0.8004], ["O", 0.3344, 0.494, 0.8864], ["O", 0.0637, 0.062, 0.678], ["Ta", 0.7417, 0.884, 0.3213], ["Tm", 0.8605, 0.4116, 0.4585], ["Ta", 0.7696, 0.2054, 0.579], ["O", 0.478, 0.8513, 0.8969], ["O", 0.8738, 0.6955, 0.8226], ["O", 0.5011, 0.0406, 0.8062], ["Ta", 0.7753, 0.7762, 0.7822], ["O", 0.781, 0.186, 0.4846], ["Tm", 0.5993, 0.1117, 0.7123], ["O", 0.912, 0.4443, 0.8689], ["O", 0.7506, 0.9839, 0.2557], ["O", 0.1178, 0.7187, 0.5257], ["Ta", 0.1228, 0.897, 0.536], ["O", 0.3499, 0.3156, 0.6242], ["H", 0.0085, 0.4568, 0.2458], ["H", 0.1619, 0.0356, 0.2534], ["H", 0.4801, 0.0105, 0.2207], ["H", 0.0074, 0.2133, 0.2258], ["H", 0.9864, 0.5287, 0.8882], ["H", 0.3684, 0.4484, 0.9123], ["H", 0.1666, 0.3371, 0.8671], ["H", 0.5559, 0.2755, 0.9098]]}, "definitions": "The barrier for holes is the channel's valence edge less the insulator's, and that for electrons is the insulator's conduction edge less the channel's. By our own rule, the glass's valence edge passes over one filled level for every 20 anions, which in oxides usually puts it 0.2 to 0.7 eV under the highest, and with nitrogen can put it further. Its conduction edge passes over up to as many empty levels that are spread over fewer than ten atoms.", "run_times": ["r²SCAN and HSE06 on the channel in our DFT code, 2 runs (3 to 12 atoms): 8 to 30 s each on 16 vCPUs (AMD EPYC, Intel Xeon).", "melt, quench and vibrations of the glass with PET-MAD, 6 runs (97 atoms): 732 to 1,465 s each on 4 vCPUs (AMD EPYC, Intel Xeon).", "r²SCAN relaxation of the glass in our DFT code, 6 runs (97 atoms): 130 to 481 s each on 16 vCPUs (AMD EPYC, Intel Xeon).", "levels of the glass in our DFT code, once with HSE06 and twice with dielectric-dependent PBE0, 6 runs (97 atoms): 181 to 296 s each on 16 vCPUs (AMD EPYC).", "melt and quench of the film with PET-MAD, 16 runs (120 atoms): 711 to 1,988 s each on 4 vCPUs (AMD EPYC, Intel Xeon).", "relaxation of the sheet on the film with PET-MAD and D3, 16 runs (156 atoms): 234 to 1,237 s each on 4 vCPUs (AMD EPYC, Intel Xeon).", "r²SCAN+rVV10 relaxation of the stack in our DFT code, 16 runs (156 atoms): 74 to 177 s each on 16 vCPUs (AMD EPYC, Intel Xeon)."]}